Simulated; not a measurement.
{"formula": "Ca5Ga9", "space_group": "Cmcm", "property": "electric field gradients and quadrupole couplings", "method": {"name": "r²SCAN", "program": "dft", "known_error": "In our tests on 74 crystals, 83 quadrupole couplings of various elements lay typically 10% from the measured ones, and within 25% four times in five, though small ones can be far off."}, "notes": ["The gradients are for atoms at rest. Vzz is the tensor's principal value of largest size. A coupling is the size of eQVzz/h, for the isotope's tabulated quadrupole moment Q (Stone, IAEA, INDC(NDS)-0833, 2021). A site's number counts its element's sites in the structure's order."], "caution": "Some of these results are doubtful; see the notes after them.", "values": {"sites": {"Ca1": {"Vzz_1e21_V_per_m2": -0.94, "asymmetry": 0.61, "isotope": "43Ca", "quadrupole_coupling_size_MHz": 0.926, "highest_NQR_line_MHz": 0.191}, "Ca2": {"Vzz_1e21_V_per_m2": 1.53, "asymmetry": 0.19, "isotope": "43Ca", "quadrupole_coupling_size_MHz": 1.51, "highest_NQR_line_MHz": 0.323}, "Ca3": {"Vzz_1e21_V_per_m2": 0.87, "asymmetry": 0.29, "isotope": "43Ca", "quadrupole_coupling_size_MHz": 0.86, "highest_NQR_line_MHz": 0.183}, "Ga1": {"Vzz_1e21_V_per_m2": 3.13, "asymmetry": 0.72, "Vzz_axis": "along c", "isotope": "69Ga", "quadrupole_coupling_size_MHz": 12.9, "highest_NQR_line_MHz": 7.0}, "Ga2": {"Vzz_1e21_V_per_m2": 2.23, "asymmetry": 0.45, "Vzz_axis": "at 44° to its shortest bond (to Ga)", "isotope": "69Ga", "quadrupole_coupling_size_MHz": 9.23, "highest_NQR_line_MHz": 4.77}, "Ga3": {"Vzz_1e21_V_per_m2": 2.38, "asymmetry": 0.49, "Vzz_axis": "at 41° to its shortest bond (to Ga)", "isotope": "69Ga", "quadrupole_coupling_size_MHz": 9.85, "highest_NQR_line_MHz": 5.12}, "Ga4": {"Vzz_1e21_V_per_m2": 1.75, "asymmetry": 0.79, "Vzz_axis": "at 78° to its shortest bond (to Ga)", "isotope": "69Ga", "quadrupole_coupling_size_MHz": 7.22, "highest_NQR_line_MHz": 3.97}, "Ga5": {"Vzz_1e21_V_per_m2": 2.38, "asymmetry": 0.87, "Vzz_axis": "towards a neighbouring Ga", "isotope": "69Ga", "quadrupole_coupling_size_MHz": 9.83, "highest_NQR_line_MHz": 5.49}}}, "structure": {"cell": {"a": 4.472, "b": 10.65, "c": 25.417}, "sites": [["Ca", "4c", 0, 0.1136, 0.25], ["Ca", "8f", 0, 0.1655, 0.668], ["Ca", "8f", 0, 0.3548, 0.5425], ["Ga", "4c", 0, 0.4084, 0.25], ["Ga", "8f", 0, 0.0521, 0.5467], ["Ga", "8f", 0, 0.1275, 0.1236], ["Ga", "8f", 0, 0.3555, 0.0838], ["Ga", "8f", 0, 0.4645, 0.6621]], "relaxed_in": "r²SCAN", "starting_structure": "a guess, made by putting other elements into another crystal's structure, and relaxing or resizing it with learned potentials"}, "ground_state": {"method": "r²SCAN", "program": "dft", "energy_above_hull_meV_per_atom": 8, "magnetic_order": "none"}, "notes_on_the_results": {"notes": ["At Ga1, a coarser mesh of k-points changes the gradient by 7%.", "By Löwdin's projections, Ga1's p orbital along the axis of Vzz holds 0.70 electrons, and the two across it 0.93 each on average; Ga3's p orbital along the axis of Vzz holds 0.72 electrons, and the two across it 0.79 each on average; Ga5's p orbital along the axis of Vzz holds 0.76 electrons, and the two across it 0.78 each on average. These counts move charge from anions to cations, so they compare only between sites with like neighbours, and to about 0.03 electron. In our tests such counts followed large changes of a gradient, but not always those of about 10%.", "At Ca1, Ca2 and Ca3, a coarser mesh of k-points may change the gradient by up to a quarter, or by 0.04 × 10²¹ V/m² where it is small.", "Where the asymmetry is near 1, Vzz's sign and axis say little."]}, "run_times": {"this_property": ["r²SCAN single point with electric field gradients, 2 runs (28 atoms): 30 s (192 k-points) and 40 s (96 k-points) on 16 vCPUs (Intel Xeon).", "r²SCAN single point (28 atoms, 150 k-points): 92 s on 16 vCPUs (Intel Xeon).", "Together these used 43 vCPU-minutes."]}}